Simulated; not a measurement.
{"formula": "La2MgS4", "space_group": "Pnma", "property": "band gap under pressure", "method": {"name": "r²SCAN+rVV10, from cells of slightly less and more volume with the shape and atoms relaxed, at 0 K", "program": "dft", "known_error": "In our tests of r²SCAN on nine mostly stiff crystals without moments, the gap's dE/d ln V was on average 1.0 eV from the measured one and its dE/dP 7 meV per GPa, though a soft crystal's error per GPa can be many times that."}, "notes": ["The remaining notes are on the crystal's structure and ground state.", "The gap in r²SCAN+rVV10 is typically 20 to 30% too narrow, by our tests."], "caution": "Some of these results are doubtful; see the notes after them.", "values": {"gap_slope_with_pressure_meV_per_GPa": -11.1, "gap_slope_with_log_volume_eV": 0.61, "least_direct_gap_slope_with_log_volume_eV": 0.67, "hydrostatic_bulk_modulus_GPa": 55.4}, "structure": {"cell": {"a": 14.031, "b": 8.392, "c": 6.666}, "sites": [["La", "4a", 0, 0, 0], ["La", "4c", 0.2261, 0.25, 0.4835], ["Mg", "4c", 0.4014, 0.25, 0.9177], ["S", "4c", 0.062, 0.25, 0.7369], ["S", "4c", 0.4094, 0.25, 0.277], ["S", "8d", 0.1714, 0.5226, 0.2419]], "relaxed_in": "r²SCAN+rVV10", "starting_structure": "a calculated one from the Materials Project"}, "ground_state": {"method": "r²SCAN+rVV10", "program": "dft", "energy_above_hull_meV_per_atom": 102, "band_gap_eV": 3.17, "magnetic_order": "none"}, "notes_on_the_results": {"notes": ["With 2% less and more volume (steps of 0.02 in ln V), and the shape and atoms relaxed, the pressure changes by +1.12 and −1.09 GPa, which is a bulk modulus of 55.4 GPa. Each 1% of volume changes a by 0.61%, b by 0.18% and c by 0.21%.", "The r²SCAN+rVV10 gap changes by −14 meV when squeezed and by +10 meV when stretched, so dE/d ln V is 0.61 eV and dE/dP is −11.1 meV per GPa.", "The least direct gap changes by −14 meV when squeezed and by +12 meV when stretched, so its dE/d ln V is 0.67 eV and its dE/dP is −12.0 meV per GPa.", "A slope of under 1 eV in the volume is within the method's error, so even its sign is unsure.", "The remaining notes are on the crystal's structure and ground state.", "Another structure of this formula, one from the Materials Project in space group Pca2_1, lies 22 meV per atom below the crystal."]}, "run_times": {"this_property": ["r²SCAN+rVV10 relaxation in a fixed cell, 8 runs (28 atoms, 48 k-points): from 25 s to 51 s (both of those: 3 steps) on 16 vCPUs (Intel Xeon), summing to 5.2 min.", "r²SCAN+rVV10 single point with band energies, 3 runs (28 atoms): from 10 s (18 k-points, bands at 34 k-points) to 28 s (12 k-points, bands at 34 k-points) on 16 vCPUs, summing to 58 s.", "Together these used 99 vCPU-minutes."]}}